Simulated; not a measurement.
{"material": "amorphous SiO₂/largely crystalline HfO₂ with an oxide layer of 75% Sr and 25% Tc", "family": "dipole layers between amorphous silica and largely crystalline hafnia", "design": {"dopant": "Tc", "codopant": "Sr", "share": 75}, "added_cations_1e14_per_cm2": {"Sr": 5.44, "Tc": 1.81}, "method": "Learned potentials made this structure. NEP89 quenched the two films, and PET-MAD relaxed them, and then, with every mass set to 25 u, melted the middle of the stack at 5000 K, held it at 3200 K for 4.5 ps, cooled it to 1400 K in 9 ps and then to 100 K, and relaxed it. r²SCAN at 500 eV (PAW, Γ point, dipole correction) then relaxed it for up to 12 steps, towards 0.12 eV/Å. Atoms tagged 0 stayed where the potentials put them, and those tagged 2 moved as one body. The undoped stacks' and crystalline oxides' values were calculated beforehand in the DFT code, with the same PAW files. A threshold shift is the vacuum step of a blank, which is the same stack with a layer of HfO₂, less this stack's. In trials with Tc alone, no chain of bonds joined the silica to the hafnia in 8 of 11 cells. The shift of such a cell is that of two separate faces with the oxide between them, and not of a bonded gate stack.", "check_against_measurements": "This method missed its check: for six elements, differences between mean shifts were 0.32 V off, where 0.25 was allowed and predicting no change gives 0.44. That supports a large change's direction, and not its size. The other quantities are unchecked. Measured with Sr alone, in other stacks: the most negative of five caps of unknown dose (Kirsch et al., Applied Physics Letters, 2008), whose shifts were 0.25 to 0.6 V in size (Sivasubramani et al., VLSI Symposium 2007). No measured shift was compared for Tc.", "limits": "There is no silicon channel, gate metal or fixed charge, and the layer was put at the interface by hand. The potentials have no explicit long-range electrostatics. PET-MAD's energies favour large dipoles more than r²SCAN's do, so it probably exaggerates differences between layers. The slab's free faces can set its gap. The melt's height is fixed by an assumed volume for each oxide, which the added thickness mostly repeats.", "note": "This is one small glass. Its step scatters from glass to glass by 0.6 to 1.2 V, depending on the layer, so only the mean of many is a prediction. A state's shares are as the DFT code divides it among the atoms, and another division would give other shares.", "zero_of_the_shifts": "The blank only adds HfO₂ to HfO₂, which should shift nothing, yet its vacuum step lies 0.26 ± 0.05 V from that of the stack with no layer, for an unknown cause. So the zero of these shifts is unsure by about that much, and those from the blank were mostly more negative than the measured ones.", "threshold_shift_of_all_cells_V": {"mean": -0.883, "standard_error": 0.09, "cells": 110, "mean_from_the_stack_with_no_layer": -0.602}, "r2SCAN": {"vacuum_step_hafnia_less_silica_eV": 0.288, "slab_gap_eV": 1.267, "highest_filled_state_shares": {"O": 0.93, "Si": 0.0, "Hf": 0.05, "Sr": 0.02, "Tc": 0.0}, "lowest_empty_state_shares": {"O": 0.46, "Si": 0.0, "Hf": 0.01, "Sr": 0.01, "Tc": 0.51}, "threshold_shift_V": -1.706, "largest_force_left_eV_per_angstrom": 0.109, "dopants": {"Sr": {"effective_coordination_number": 5.21, "oxygen_bond_angstrom": 2.529, "share_of_its_oxygens_on_Si": 0.55, "share_of_its_oxygens_on_Hf": 0.34}, "Tc": {"effective_coordination_number": 4.22, "oxygen_bond_angstrom": 1.758, "share_of_its_oxygens_on_Si": 0.2, "share_of_its_oxygens_on_Hf": 0.3}}, "Si_O_Si_bridges": 42, "oxygens_on_one_Si": 12, "O_O_bonds": 0}, "structure_from_the_learned_potentials": {"cell_angstrom": [10.5, 10.5, 30.0], "elements": "O O O O O O Si O O O O O Si Si O O Si O O Si O O Si Si O O O Si O Si Si O O O O O Si O O O Si O O Si Si Si O Si Si Si Si Si O O Si Si O O O O O Si O O Si O O O O O O O Hf O Hf Hf O Hf Hf Hf O Hf O O O O O O O Hf Hf O Hf Hf O O O O Hf O O O Hf O O O O Hf O O O O O Hf O O O Hf Hf Hf O Hf O O O Hf Hf O O O O O O O O O O Hf Hf O O O Hf O O O Sr O Tc O O Sr Sr Sr O O O Sr O O Tc Sr O O O", "tags": "110111010000111101000011111101010110011010100010111110011111100110000001211121212222122121212111212211212112111221112111122221221122122221211122111111111111111111111", "positions_angstrom": [[8.637, 3.825, 11.446], [3.7, 0.18, 10.864], [5.738, 10.232, 6.303], [3.047, 1.128, 13.286], [1.764, 4.762, 18.292], [4.663, 2.346, 9.572], [6.43, 6.566, 7.531], [3.892, 10.372, 15.962], [1.25, 0.537, 7.416], [0.655, 1.933, 5.296], [3.642, 8.702, 6.741], [6.142, 5.999, 9.053], [4.684, 3.567, 10.612], [4.795, 6.331, 9.933], [10.051, 1.247, 9.067], [7.294, 1.367, 11.325], [0.728, 7.141, 7.932], [2.167, 1.815, 9.508], [9.621, 7.134, 5.385], [8.644, 1.46, 8.27], [10.139, 5.967, 7.69], [3.02, 0.403, 5.623], [3.987, 2.41, 13.326], [0.033, 9.61, 12.502], [0.866, 7.443, 9.511], [7.832, 6.589, 11.369], [3.002, 2.962, 16.887], [2.18, 3.188, 18.29], [0.461, 9.756, 5.19], [6.611, 7.513, 12.031], [0.999, 1.764, 8.453], [4.036, 4.92, 10.023], [2.16, 6.698, 7.28], [2.657, 5.386, 15.784], [6.236, 3.795, 10.928], [4.944, 6.432, 6.817], [1.363, 0.512, 5.799], [7.831, 2.556, 9.146], [10.272, 9.636, 14.057], [7.773, 0.113, 8.044], [3.643, 1.105, 9.561], [8.379, 9.39, 5.874], [9.086, 5.632, 13.485], [7.14, 9.61, 6.931], [4.124, 10.233, 6.68], [3.674, 7.267, 7.452], [7.266, 0.004, 13.579], [10.28, 2.947, 6.28], [2.373, 3.796, 15.543], [0.908, 6.848, 11.128], [2.891, 10.329, 12.286], [7.551, 2.872, 10.734], [0.92, 3.226, 15.362], [0.056, 8.493, 7.337], [9.87, 8.713, 5.884], [7.624, 10.448, 12.043], [0.055, 8.089, 11.847], [3.544, 3.446, 14.449], [3.87, 3.206, 11.934], [10.223, 5.736, 10.98], [9.204, 10.184, 11.658], [9.252, 5.818, 6.333], [8.962, 2.128, 6.818], [5.219, 6.977, 11.336], [8.944, 5.382, 11.956], [9.746, 4.379, 5.689], [3.961, 7.389, 9.047], [6.796, 8.162, 7.594], [7.65, 5.815, 6.739], [4.055, 0.388, 8.174], [0.745, 3.134, 7.596], [2.272, 6.486, 11.751], [5.209, 6.686, 23.28], [1.446, 4.155, 21.005], [6.742, 2.406, 20.59], [0.01, 5.565, 20.403], [5.208, 2.802, 24.753], [6.537, 8.727, 20.679], [3.459, 4.098, 24.383], [3.35, 0.452, 20.409], [1.709, 2.803, 24.755], [6.96, 9.35, 24.38], [10.459, 0.32, 22.994], [6.959, 2.849, 22.798], [6.602, 3.368, 18.892], [5.211, 8.055, 24.751], [5.209, 10.495, 24.805], [9.086, 6.636, 21.272], [3.457, 2.848, 22.798], [0.083, 2.254, 20.458], [3.459, 9.349, 24.38], [8.665, 9.239, 17.46], [6.957, 4.099, 24.383], [8.523, 7.405, 18.317], [2.049, 9.362, 20.655], [3.612, 5.743, 19.861], [3.459, 0.321, 22.991], [6.446, 3.027, 15.691], [8.707, 6.685, 23.281], [10.462, 8.099, 22.794], [0.994, 2.187, 18.593], [8.646, 1.748, 21.105], [10.459, 9.346, 24.382], [1.845, 1.508, 21.24], [3.46, 5.571, 22.994], [4.647, 9.423, 20.724], [3.556, 0.041, 18.442], [1.708, 6.685, 23.278], [7.91, 5.619, 19.098], [8.931, 1.642, 17.539], [10.452, 7.33, 19.174], [8.709, 8.054, 24.752], [8.708, 10.496, 24.81], [8.603, 0.195, 18.762], [3.41, 2.772, 19.363], [5.555, 1.95, 13.538], [10.46, 2.846, 22.801], [3.234, 6.079, 17.629], [0.046, 8.715, 20.69], [3.445, 3.993, 20.977], [5.038, 5.419, 17.688], [5.21, 1.436, 23.28], [3.46, 8.098, 22.796], [1.709, 5.244, 24.806], [5.208, 5.245, 24.807], [5.998, 5.498, 19.448], [1.709, 1.435, 23.282], [8.71, 2.804, 24.756], [3.233, 7.979, 18.558], [6.5, 7.72, 19.007], [8.705, 5.244, 24.809], [6.958, 5.571, 22.993], [1.554, 6.906, 21.194], [6.962, 8.099, 22.795], [1.708, 8.053, 24.75], [6.961, 0.323, 22.993], [1.71, 10.494, 24.808], [3.391, 7.717, 20.601], [10.458, 4.099, 24.385], [3.431, 7.823, 16.221], [4.975, 1.549, 21.193], [8.509, 9.025, 20.326], [8.711, 1.436, 23.284], [10.457, 5.571, 22.995], [1.297, 10.398, 11.887], [6.664, 0.477, 15.999], [8.67, 4.047, 17.354], [8.766, 6.454, 16.698], [6.919, 1.626, 14.773], [6.422, 7.461, 13.581], [3.356, 9.033, 13.0], [0.049, 1.037, 15.748], [5.189, 1.905, 17.571], [3.738, 6.885, 13.646], [8.552, 2.037, 14.507], [10.357, 0.142, 19.858], [6.738, 0.541, 19.518], [8.641, 7.666, 14.706], [1.421, 9.628, 16.861], [9.701, 3.895, 19.748], [3.076, 9.362, 17.047], [8.923, 8.342, 9.922], [5.488, 4.199, 20.985], [6.962, 9.049, 11.378], [5.359, 6.995, 21.166]]}, "structure_after_r2SCAN": {"cell_angstrom": [10.5, 10.5, 30.0], "elements": "O O O O O O Si O O O O O Si Si O O Si O O Si O O Si Si O O O Si O Si Si O O O O O Si O O O Si O O Si Si Si O Si Si Si Si Si O O Si Si O O O O O Si O O Si O O O O O O O Hf O Hf Hf O Hf Hf Hf O Hf O O O O O O O Hf Hf O Hf Hf O O O O Hf O O O Hf O O O O Hf O O O O O Hf O O O Hf Hf Hf O Hf O O O Hf Hf O O O O O O O O O O Hf Hf O O O Hf O O O Sr O Tc O O Sr Sr Sr O O O Sr O O Tc Sr O O O", "tags": "110111010000111101000011111101010110011010100010111110011111100110000001211121212222122121212111212211212112111221112111122221221122122221211122111111111111111111111", "positions_angstrom": [[8.701, 3.835, 11.409], [3.723, 0.148, 10.856], [5.738, 10.232, 6.303], [3.285, 1.075, 13.33], [2.007, 4.774, 18.434], [4.65, 2.349, 9.614], [6.43, 6.566, 7.531], [4.185, 10.364, 16.155], [1.25, 0.537, 7.416], [0.655, 1.933, 5.296], [3.642, 8.702, 6.741], [6.142, 5.999, 9.053], [4.72, 3.563, 10.666], [4.808, 6.344, 9.954], [10.05, 1.234, 9.062], [7.42, 1.342, 11.313], [0.728, 7.141, 7.932], [2.164, 1.792, 9.51], [9.621, 7.134, 5.385], [8.644, 1.46, 8.27], [10.139, 5.967, 7.69], [3.02, 0.403, 5.623], [4.154, 2.407, 13.402], [0.138, 9.578, 12.615], [0.892, 7.45, 9.505], [7.918, 6.598, 11.35], [3.224, 2.943, 17.038], [2.414, 3.2, 18.446], [0.461, 9.756, 5.19], [6.698, 7.506, 12.047], [0.999, 1.764, 8.453], [4.081, 4.917, 10.067], [2.16, 6.698, 7.28], [2.872, 5.356, 15.923], [6.283, 3.759, 10.949], [4.944, 6.432, 6.817], [1.363, 0.512, 5.799], [7.84, 2.563, 9.138], [10.359, 9.528, 14.165], [7.773, 0.113, 8.044], [3.648, 1.096, 9.575], [8.379, 9.39, 5.874], [9.167, 5.622, 13.466], [7.14, 9.61, 6.931], [4.124, 10.233, 6.68], [3.674, 7.267, 7.452], [7.335, 0.04, 13.637], [10.28, 2.947, 6.28], [2.572, 3.761, 15.704], [0.997, 6.85, 11.129], [3.018, 10.302, 12.337], [7.608, 2.862, 10.739], [1.113, 3.188, 15.546], [0.056, 8.493, 7.337], [9.87, 8.713, 5.884], [7.724, 10.458, 12.115], [0.169, 8.095, 11.863], [3.681, 3.389, 14.556], [3.953, 3.226, 12.021], [10.319, 5.734, 10.989], [9.312, 10.178, 11.778], [9.252, 5.818, 6.333], [8.962, 2.128, 6.818], [5.303, 7.008, 11.325], [9.019, 5.382, 11.937], [9.746, 4.379, 5.689], [3.961, 7.389, 9.047], [6.796, 8.162, 7.594], [7.65, 5.815, 6.739], [4.055, 0.388, 8.174], [0.745, 3.134, 7.596], [2.385, 6.499, 11.71], [5.418, 6.745, 23.467], [1.659, 4.206, 21.175], [6.94, 2.475, 20.773], [0.214, 5.624, 20.611], [5.417, 2.861, 24.94], [6.741, 8.756, 20.874], [3.667, 4.157, 24.57], [3.555, 0.489, 20.596], [1.918, 2.862, 24.943], [7.169, 9.408, 24.568], [10.668, 0.378, 23.182], [7.168, 2.908, 22.986], [6.79, 3.435, 19.062], [5.42, 8.114, 24.938], [5.417, 10.554, 24.992], [9.294, 6.716, 21.461], [3.666, 2.907, 22.986], [0.304, 2.315, 20.645], [3.668, 9.408, 24.568], [8.858, 9.314, 17.681], [7.165, 4.158, 24.57], [8.72, 7.457, 18.478], [2.262, 9.406, 20.847], [3.827, 5.787, 20.023], [3.668, 0.38, 23.178], [6.562, 3.037, 15.784], [8.916, 6.744, 23.468], [10.671, 8.158, 22.982], [1.216, 2.227, 18.788], [8.85, 1.814, 21.278], [10.668, 9.405, 24.569], [2.075, 1.583, 21.428], [3.669, 5.63, 23.181], [4.857, 9.466, 20.88], [3.719, 0.084, 18.616], [1.917, 6.744, 23.466], [8.107, 5.692, 19.312], [9.113, 1.687, 17.736], [10.644, 7.371, 19.357], [8.918, 8.113, 24.939], [8.917, 10.554, 24.997], [8.812, 0.259, 18.99], [3.64, 2.809, 19.522], [5.744, 2.05, 13.574], [10.669, 2.905, 22.988], [3.433, 6.118, 17.768], [0.246, 8.76, 20.886], [3.654, 4.012, 21.155], [5.244, 5.513, 17.836], [5.419, 1.494, 23.468], [3.669, 8.157, 22.984], [1.917, 5.303, 24.993], [5.417, 5.304, 24.995], [6.184, 5.558, 19.621], [1.918, 1.494, 23.47], [8.919, 2.863, 24.943], [3.409, 8.025, 18.722], [6.698, 7.784, 19.18], [8.914, 5.303, 24.996], [7.166, 5.63, 23.18], [1.762, 6.956, 21.375], [7.171, 8.158, 22.983], [1.917, 8.112, 24.937], [7.17, 0.382, 23.18], [1.919, 10.553, 24.996], [3.595, 7.758, 20.779], [10.667, 4.158, 24.572], [3.558, 7.832, 16.365], [5.171, 1.618, 21.378], [8.707, 9.089, 20.526], [8.92, 1.495, 23.471], [10.665, 5.63, 23.182], [1.403, 10.394, 12.043], [6.879, 0.497, 16.089], [8.87, 4.083, 17.611], [8.931, 6.488, 16.861], [7.071, 1.657, 14.864], [6.519, 7.403, 13.594], [3.502, 8.981, 12.992], [0.133, 1.014, 15.913], [5.446, 1.876, 17.751], [3.825, 6.85, 13.709], [8.7, 2.06, 14.565], [10.575, 0.198, 20.064], [6.928, 0.635, 19.688], [8.737, 7.564, 14.802], [1.657, 9.723, 16.991], [9.916, 3.958, 19.928], [3.301, 9.39, 17.221], [9.035, 8.411, 9.993], [5.691, 4.256, 21.162], [7.07, 9.056, 11.44], [5.571, 7.032, 21.344]]}, "run_times": ["melt and quench of 2 cells with the learned potential PET-MAD, 64 runs (165 atoms): 2,570 to 5,866 s each on 4 vCPUs (AMD EPYC, Intel Xeon).", "r²SCAN relaxation, 127 runs (165 atoms): 171 to 1,228 s each on 16 vCPUs (AMD EPYC, Intel Xeon).", "HSE06 single point, 4 runs (165 atoms): 699 to 2,235 s each on 16 vCPUs (AMD EPYC, Intel Xeon)."]}